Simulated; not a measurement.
{"formula": "Ag", "space_group": "Fm-3m", "property": "the elastic constants, and the bulk, shear and Young's moduli", "method": {"name": "small strains, starting from the crystal as relaxed in PBE", "program": "our DFT code", "run_in": "PBE", "as_run": ["Our DFT code strained the relaxed crystal, in PBE."], "in_general": "The cell is strained slightly along each independent direction, its atoms are relaxed, and the elastic constants are read from the stresses, in the ground state's own method and magnetic order. The moduli are Hill's means for a dense polycrystal at 0 K. They say how a perfect crystal gives at first, and nothing of when it yields or breaks. Our DFT code, VASP or ABINIT gives the forces and stresses, and our own scripts fit the constants to them. Outside our DFT code they also relax the atoms, and they correct VASP's stress for its cutoff."}, "notes": ["Our DFT code strained the relaxed crystal, in PBE."], "values": {"bulk_modulus_in_GPa": 91, "shear_modulus_in_GPa": 27, "Young's_modulus_in_GPa": 75}, "structure": {"cell": {"a": 4.149}, "sites": [["Ag", "4a", 0, 0, 0]], "relaxed_in": "PBE", "starting_structure": "a measured one from the Crystallography Open Database"}, "notes_on_the_results": {"notes": ["Elastic constants in GPa (atoms relaxed under strains of about 2%): C₁₁ = 111, C₁₂ = 81.3, C₄₄ = 41.3.", "A polycrystal, by Hill's mean: bulk modulus 91.2 GPa, shear modulus 27.4 GPa, Young's modulus 74.7 GPa, Poisson's ratio 0.36."]}, "run_times": {"this_calculation": ["Our DFT code, PBE relaxation in a fixed cell for the elastic constants, 2 runs (1 atom, 28×28×28 k-mesh, 1 step): 6 s each on 4 vCPUs (AMD EPYC)."]}}